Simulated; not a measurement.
{"material": "amorphous Ti₀.₇Al₀.₃O₁.₈₅ on SiGe₃", "family": "amorphous insulators on silicon, germanium and other cubic channels", "design": {"channel": "SiGe3", "host": "Ti", "guest": "Al", "share": 0.3, "nitrogen": 0}, "what": "one periodic stack of amorphous Ti₀.₇Al₀.₃O₁.₈₅ and SiGe₃(001), with two interfaces", "formula": "Al14Ti32Ge64O101Si24", "method": "A stack is periodic, with two abrupt interfaces on SiGe₃(001), and has no native oxide, interlayer, hydrogen or fixed charge. The insulator has just enough extra anions to take the electrons of the faces' cut bonds. The channel is an unstrained, ordered cell of eight atoms, and not a random alloy. The insulator was melted and quenched between the faces by the learned potential PET-MAD, with every mass set to 25 u, under restraints that keep the channel whole, its back bonds free of anions, the anions apart and the film unpolarised. Then r²SCAN relaxed it for up to about eight steps at one k-point, with the channel's inner planes held, and lined up the two sides by the potentials at their atoms. The insulator's edges are medians over 6 cells of the glass alone, which PET-MAD quenched and r²SCAN relaxed. They are from PBE0 with 1/ε∞ of exact exchange, in one snapshot of PET-MAD's zero-point and 300 K vibrations. The channel's edges are HSE06's at r²SCAN's lattice, with the valence edge raised as spin–orbit coupling raises r²SCAN's. The code is our DFT code, but for the channel's lattice and spin–orbit shift and the glass's ε∞, which are VASP's.", "check_against_measurements": {"summary": "This method failed its check, against internal photoemission from one group on 12 channels and photoemission from seven groups on silicon. Between channels, a change in the insulator's conduction edge over the channel's valence edge was 0.68 eV off (root mean square), where 0.5 was allowed and predicting no change gives 0.70. A change of insulator was 0.69 eV off for electrons, against 0.64, and 0.87 for holes, against 0.92. Without silica, both were about twice as far off as predicting no change. Against internal photoemission, the conduction edges of insulators other than silica lay 0.5 eV too low on silicon, on average, and 0.5 eV too high on germanium. Barriers for holes were 0.7 eV too high on average, and Al₂O₃'s and HfO₂'s on silicon 0.9 to 2.3 eV too high. Nine of the alloy channels weren't compared, SiGe among them. The channel's gap, which the barrier for electrons subtracts, is unchecked, as are the density, the permittivity and the bonds.", "properties": {}}, "caveats": ["The potential feels no long-range field, and it sets where the ions near the interface end up, and so the interface's dipole. Melting eight pairs again in r²SCAN moved their mean barriers by up to 0.7 eV, and the standard errors leave that out.", "A stack has a gap if r²SCAN gives it over 0.3 eV at its one k-point. The others are averaged in, and the mean is unsound if they are the majority.", "By our own rule, a cell is partly crystallised if its cations' strongest Bragg peak is over half a perfect crystal's. Glassy ones have 0.15 to 0.4 of it, and some lie between.", "The hybrid's gaps of these glasses can miss those of real films by about 2 eV either way. Silica's is 9.9 eV against a measured 8.9 (Afanas'ev and Stesmans, 2000)."], "this_stack": {"electron_barrier_ev": 0.498, "hole_barrier_ev": 3.974, "r2scan_gap_at_one_k_point_ev": 0.232}, "mean_of_all_stacks": {"electron_barrier_ev": 0.985, "hole_barrier_ev": 3.488, "percent_with_a_gap": 90.0}, "partly_crystallised": false, "strongest_bragg_peak_of_the_cations": 0.204, "mean_atom_of_the_channel_faces": {"bonds_to_insulator_anions": 2.062, "bonds_to_insulator_cations": 0.0, "bonds_along_the_face": 0.0, "share_with_under_four_bonds": 0.062}, "largest_force_left_ev_angstrom": 0.061, "quench_ps": 14.4, "structure_from_learned_potential": {"lattice_angstrom": [[11.229, 0.0, 0.0], [0.0, 11.229, 0.0], [0.0, 0.0, 32.411]], "sites_fractional": [["Ge", 0.0351, 0.0154, 0.4356], ["Ge", 0.2292, 0.2436, 0.4293], ["Ge", 0.9766, 0.4792, 0.4312], ["Ge", 0.2639, 0.7718, 0.4317], ["Ge", 0.4794, 0.9822, 0.4311], ["Ge", 0.7625, 0.2714, 0.4344], ["Ge", 0.5249, 0.5212, 0.426], ["Ge", 0.727, 0.7445, 0.4289], ["Ge", 0.3719, 0.1266, 0.389], ["Ge", 0.3672, 0.6228, 0.3889], ["Ge", 0.8729, 0.1174, 0.3951], ["Ge", 0.8725, 0.6278, 0.3896], ["Si", 0.118, 0.3775, 0.3869], ["Si", 0.1319, 0.8828, 0.3871], ["Si", 0.6343, 0.3776, 0.3865], ["Si", 0.6206, 0.8819, 0.3866], ["Si", 0.2522, 0.0027, 0.3452], ["Si", 0.2455, 0.4978, 0.3467], ["Si", 0.7507, 0.0012, 0.3478], ["Si", 0.7527, 0.5029, 0.3456], ["Ge", 0.9947, 0.2449, 0.3477], ["Ge", 0.0031, 0.7534, 0.3478], ["Ge", 0.5022, 0.252, 0.3474], ["Ge", 0.4976, 0.7504, 0.3464], ["Ge", 0.1264, 0.1236, 0.3032], ["Ge", 0.3736, 0.3764, 0.3032], ["Ge", 0.1264, 0.6236, 0.3032], ["Ge", 0.3736, 0.8764, 0.3032], ["Ge", 0.6264, 0.1236, 0.3032], ["Ge", 0.8736, 0.3764, 0.3032], ["Ge", 0.6264, 0.6236, 0.3032], ["Ge", 0.8736, 0.8764, 0.3032], ["Ge", 0.0014, 0.9986, 0.2589], ["Ge", 0.2486, 0.2514, 0.2589], ["Ge", 0.0014, 0.4986, 0.2589], ["Ge", 0.2486, 0.7514, 0.2589], ["Ge", 0.5014, 0.9986, 0.2589], ["Ge", 0.7486, 0.2514, 0.2589], ["Ge", 0.5014, 0.4986, 0.2589], ["Ge", 0.7486, 0.7514, 0.2589], ["Ge", 0.3736, 0.1236, 0.2156], ["Ge", 0.3736, 0.6236, 0.2156], ["Ge", 0.8736, 0.1236, 0.2156], ["Ge", 0.8736, 0.6236, 0.2156], ["Si", 0.1264, 0.3764, 0.2156], ["Si", 0.1264, 0.8764, 0.2156], ["Si", 0.6264, 0.3764, 0.2156], ["Si", 0.6264, 0.8764, 0.2156], ["Si", 0.2486, 0.9986, 0.1732], ["Si", 0.2486, 0.4986, 0.1732], ["Si", 0.7486, 0.9986, 0.1732], ["Si", 0.7486, 0.4986, 0.1732], ["Ge", 0.0014, 0.2514, 0.1732], ["Ge", 0.0014, 0.7514, 0.1732], ["Ge", 0.5014, 0.2514, 0.1732], ["Ge", 0.5014, 0.7514, 0.1732], ["Ge", 0.1264, 0.1236, 0.1299], ["Ge", 0.3736, 0.3764, 0.1299], ["Ge", 0.1264, 0.6236, 0.1299], ["Ge", 0.3736, 0.8764, 0.1299], ["Ge", 0.6264, 0.1236, 0.1299], ["Ge", 0.8736, 0.3764, 0.1299], ["Ge", 0.6264, 0.6236, 0.1299], ["Ge", 0.8736, 0.8764, 0.1299], ["Ge", 0.0042, 0.9995, 0.086], ["Ge", 0.2467, 0.2499, 0.0839], ["Ge", 0.0031, 0.5082, 0.0813], ["Ge", 0.244, 0.7515, 0.0828], ["Ge", 0.4991, 0.9967, 0.0859], ["Ge", 0.7513, 0.2543, 0.0861], ["Ge", 0.5051, 0.5007, 0.0832], ["Ge", 0.7561, 0.7462, 0.0856], ["Ge", 0.3535, 0.0974, 0.041], ["Ge", 0.3723, 0.6191, 0.0392], ["Ge", 0.8846, 0.136, 0.0447], ["Ge", 0.868, 0.6296, 0.0334], ["Si", 0.1399, 0.3852, 0.0392], ["Si", 0.1359, 0.8975, 0.0403], ["Si", 0.6454, 0.383, 0.0397], ["Si", 0.6302, 0.874, 0.0464], ["Si", 0.3313, 0.9899, 0.9752], ["Si", 0.2918, 0.4658, 0.9938], ["Si", 0.7495, 0.0087, 0.0108], ["Si", 0.7667, 0.4249, 0.9777], ["Ge", 0.0033, 0.2746, 0.9975], ["Ge", 0.9715, 0.8128, 0.9962], ["Ge", 0.487, 0.2556, 0.0155], ["Ge", 0.4984, 0.759, 0.0012], ["O", 0.5536, 0.3639, 0.8366], ["Ti", 0.7008, 0.1027, 0.6737], ["O", 0.0858, 0.1787, 0.7357], ["Ti", 0.4206, 0.5594, 0.7303], ["O", 0.7259, 0.4021, 0.6781], ["O", 0.7416, 0.2396, 0.8505], ["O", 0.2453, 0.7299, 0.8232], ["O", 0.3043, 0.1333, 0.722], ["O", 0.7328, 0.4813, 0.8793], ["O", 0.9868, 0.9682, 0.7834], ["Al", 0.4854, 0.8203, 0.7682], ["O", 0.8437, 0.1182, 0.9238], ["Al", 0.7073, 0.1754, 0.9401], ["O", 0.5265, 0.0361, 0.4779], ["O", 0.2717, 0.5045, 0.9459], ["O", 0.4815, 0.8948, 0.8952], ["O", 0.4649, 0.2587, 0.5244], ["O", 0.3821, 0.2268, 0.7852], ["Ti", 0.7598, 0.8252, 0.722], ["O", 0.3172, 0.3965, 0.8591], ["O", 0.6863, 0.5409, 0.6209], ["O", 0.6263, 0.6343, 0.5331], ["Ti", 0.1284, 0.9997, 0.8259], ["Ti", 0.6328, 0.8729, 0.8709], ["O", 0.0206, 0.8478, 0.619], ["Al", 0.5775, 0.1548, 0.5054], ["Ti", 0.9044, 0.8461, 0.8086], ["Ti", 0.6265, 0.5947, 0.9202], ["O", 0.5492, 0.6943, 0.9541], ["O", 0.2616, 0.5213, 0.5203], ["O", 0.9573, 0.6145, 0.6325], ["O", 0.1401, 0.167, 0.8263], ["O", 0.2152, 0.9985, 0.649], ["O", 0.9435, 0.4262, 0.8049], ["O", 0.4318, 0.998, 0.5961], ["O", 0.0396, 0.5457, 0.4751], ["Ti", 0.4661, 0.1127, 0.744], ["O", 0.921, 0.3666, 0.617], ["O", 0.1684, 0.3508, 0.7769], ["Ti", 0.1316, 0.8965, 0.9091], ["O", 0.3787, 0.87, 0.447], ["O", 0.6229, 0.633, 0.4427], ["O", 0.3886, 0.1623, 0.8624], ["O", 0.6668, 0.9938, 0.6361], ["O", 0.03, 0.9414, 0.4825], ["O", 0.1274, 0.1385, 0.4491], ["O", 0.7399, 0.3455, 0.7748], ["Al", 0.6442, 0.3468, 0.884], ["O", 0.5834, 0.2048, 0.9083], ["O", 0.689, 0.2274, 0.4786], ["O", 0.0386, 0.8459, 0.8454], ["O", 0.1136, 0.5211, 0.8508], ["Ti", 0.9738, 0.7142, 0.588], ["O", 0.2227, 0.9479, 0.5472], ["O", 0.871, 0.7607, 0.7592], ["O", 0.3926, 0.8634, 0.9824], ["O", 0.0911, 0.4846, 0.6772], ["O", 0.6635, 0.0894, 0.9814], ["Ti", 0.2778, 0.0187, 0.5922], ["O", 0.8672, 0.1573, 0.7885], ["O", 0.4772, 0.4689, 0.4742], ["O", 0.435, 0.2791, 0.6202], ["O", 0.5639, 0.1353, 0.6988], ["Ti", 0.3733, 0.4049, 0.5084], ["O", 0.6067, 0.1277, 0.7799], ["O", 0.8353, 0.1967, 0.7049], ["O", 0.0422, 0.5541, 0.5657], ["O", 0.197, 0.4215, 0.6059], ["O", 0.7176, 0.5652, 0.8001], ["Ti", 0.2247, 0.1766, 0.7759], ["Al", 0.1403, 0.6058, 0.7095], ["Al", 0.8827, 0.9599, 0.9265], ["O", 0.176, 0.2563, 0.6704], ["O", 0.1531, 0.7455, 0.6877], ["Al", 0.8575, 0.2953, 0.8189], ["O", 0.244, 0.9377, 0.8661], ["O", 0.2045, 0.9621, 0.9527], ["O", 0.6725, 0.7005, 0.8757], ["Ti", 0.115, 0.6883, 0.8504], ["Ti", 0.0884, 0.3786, 0.8292], ["O", 0.5252, 0.4589, 0.9125], ["Ti", 0.2677, 0.292, 0.6225], ["Ti", 0.7092, 0.0972, 0.8176], ["O", 0.6074, 0.1298, 0.5593], ["O", 0.7396, 0.555, 0.9586], ["O", 0.0523, 0.2355, 0.9479], ["O", 0.3916, 0.3601, 0.9902], ["Ti", 0.1246, 0.3603, 0.7179], ["O", 0.8072, 0.5427, 0.7265], ["O", 0.0407, 0.0002, 0.698], ["O", 0.6781, 0.3734, 0.5694], ["O", 0.9753, 0.2818, 0.8616], ["O", 0.8481, 0.9311, 0.9828], ["Ti", 0.8981, 0.5851, 0.7718], ["Al", 0.1354, 0.8688, 0.5126], ["O", 0.0755, 0.7537, 0.5425], ["O", 0.9706, 0.372, 0.7276], ["Ti", 0.9284, 0.0857, 0.7394], ["Al", 0.7693, 0.6027, 0.8484], ["Ti", 0.1251, 0.6027, 0.5177], ["O", 0.7996, 0.9867, 0.715], ["O", 0.729, 0.3297, 0.9418], ["Al", 0.1722, 0.105, 0.6924], ["O", 0.3999, 0.6474, 0.8811], ["O", 0.4658, 0.4479, 0.5639], ["Al", 0.5867, 0.9951, 0.5892], ["Al", 0.6234, 0.4402, 0.7944], ["O", 0.6285, 0.8057, 0.7481], ["O", 0.1733, 0.736, 0.8998], ["O", 0.8335, 0.7408, 0.5649], ["O", 0.222, 0.0061, 0.7836], ["Ti", 0.0395, 0.4785, 0.6202], ["Ti", 0.5341, 0.2768, 0.5771], ["O", 0.8726, 0.3756, 0.4514], ["O", 0.5401, 0.582, 0.6896], ["O", 0.6303, 0.8866, 0.5541], ["O", 0.5006, 0.4627, 0.7632], ["O", 0.2643, 0.5075, 0.7203], ["Ti", 0.8121, 0.3557, 0.7242], ["O", 0.9895, 0.839, 0.9396], ["O", 0.0193, 0.0254, 0.8935], ["O", 0.1991, 0.7477, 0.4811], ["O", 0.4865, 0.8161, 0.8229], ["O", 0.904, 0.4005, 0.9884], ["O", 0.7484, 0.7326, 0.6767], ["O", 0.7515, 0.9034, 0.9049], ["O", 0.6047, 0.036, 0.8561], ["Ti", 0.7122, 0.774, 0.5305], ["Ti", 0.367, 0.4983, 0.8991], ["O", 0.4482, 0.962, 0.7509], ["Al", 0.9815, 0.1807, 0.9045], ["Ti", 0.1015, 0.8799, 0.6643], ["Ti", 0.6937, 0.5794, 0.679], ["O", 0.284, 0.3175, 0.4728], ["O", 0.7629, 0.8045, 0.4772], ["Ti", 0.7617, 0.3669, 0.6224], ["Ti", 0.4761, 0.0804, 0.895], ["Al", 0.4125, 0.2936, 0.8338], ["O", 0.7665, 0.9217, 0.821], ["O", 0.7034, 0.2217, 0.6306], ["O", 0.4038, 0.0805, 0.9466], ["O", 0.2359, 0.176, 0.5865], ["O", 0.4007, 0.7034, 0.7495], ["O", 0.046, 0.6021, 0.7535], ["Ti", 0.6045, 0.524, 0.5711], ["O", 0.9088, 0.6678, 0.8303], ["Ti", 0.3648, 0.7949, 0.859]]}, "structure_after_r2scan": {"lattice_angstrom": [[11.229, 0.0, 0.0], [0.0, 11.229, 0.0], [0.0, 0.0, 32.411]], "sites_fractional": [["Ge", 0.0342, 0.0148, 0.4344], ["Ge", 0.2256, 0.2388, 0.4285], ["Ge", 0.9755, 0.472, 0.4302], ["Ge", 0.2643, 0.771, 0.4308], ["Ge", 0.4785, 0.9763, 0.4311], ["Ge", 0.761, 0.2702, 0.4351], ["Ge", 0.525, 0.52, 0.4263], ["Ge", 0.7254, 0.739, 0.4301], ["Ge", 0.3733, 0.1247, 0.39], ["Ge", 0.3661, 0.6191, 0.3899], ["Ge", 0.8701, 0.1159, 0.3958], ["Ge", 0.8728, 0.6257, 0.3908], ["Si", 0.1178, 0.3737, 0.3865], ["Si", 0.1318, 0.882, 0.387], ["Si", 0.6343, 0.3772, 0.3874], ["Si", 0.6212, 0.8776, 0.3877], ["Si", 0.2526, 0.0023, 0.3451], ["Si", 0.2445, 0.4966, 0.3462], ["Si", 0.749, 0.9996, 0.3477], ["Si", 0.7525, 0.5024, 0.3456], ["Ge", 0.9927, 0.2426, 0.3473], ["Ge", 0.0023, 0.7523, 0.3475], ["Ge", 0.5024, 0.2519, 0.3473], ["Ge", 0.4967, 0.7482, 0.3465], ["Ge", 0.1264, 0.1236, 0.3032], ["Ge", 0.3736, 0.3764, 0.3032], ["Ge", 0.1264, 0.6236, 0.3032], ["Ge", 0.3736, 0.8764, 0.3032], ["Ge", 0.6264, 0.1236, 0.3032], ["Ge", 0.8736, 0.3764, 0.3032], ["Ge", 0.6264, 0.6236, 0.3032], ["Ge", 0.8736, 0.8764, 0.3032], ["Ge", 0.0014, 0.9986, 0.2589], ["Ge", 0.2486, 0.2514, 0.2589], ["Ge", 0.0014, 0.4986, 0.2589], ["Ge", 0.2486, 0.7514, 0.2589], ["Ge", 0.5014, 0.9986, 0.2589], ["Ge", 0.7486, 0.2514, 0.2589], ["Ge", 0.5014, 0.4986, 0.2589], ["Ge", 0.7486, 0.7514, 0.2589], ["Ge", 0.3736, 0.1236, 0.2156], ["Ge", 0.3736, 0.6236, 0.2156], ["Ge", 0.8736, 0.1236, 0.2156], ["Ge", 0.8736, 0.6236, 0.2156], ["Si", 0.1264, 0.3764, 0.2156], ["Si", 0.1264, 0.8764, 0.2156], ["Si", 0.6264, 0.3764, 0.2156], ["Si", 0.6264, 0.8764, 0.2156], ["Si", 0.2486, 0.9986, 0.1732], ["Si", 0.2486, 0.4986, 0.1732], ["Si", 0.7486, 0.9986, 0.1732], ["Si", 0.7486, 0.4986, 0.1732], ["Ge", 0.0014, 0.2514, 0.1732], ["Ge", 0.0014, 0.7514, 0.1732], ["Ge", 0.5014, 0.2514, 0.1732], ["Ge", 0.5014, 0.7514, 0.1732], ["Ge", 0.1264, 0.1236, 0.1299], ["Ge", 0.3736, 0.3764, 0.1299], ["Ge", 0.1264, 0.6236, 0.1299], ["Ge", 0.3736, 0.8764, 0.1299], ["Ge", 0.6264, 0.1236, 0.1299], ["Ge", 0.8736, 0.3764, 0.1299], ["Ge", 0.6264, 0.6236, 0.1299], ["Ge", 0.8736, 0.8764, 0.1299], ["Ge", 0.0042, 0.9977, 0.0863], ["Ge", 0.2456, 0.2482, 0.0842], ["Ge", 0.0004, 0.5078, 0.082], ["Ge", 0.2415, 0.7524, 0.0834], ["Ge", 0.4974, 0.9957, 0.0864], ["Ge", 0.7514, 0.2545, 0.0869], ["Ge", 0.5045, 0.5005, 0.084], ["Ge", 0.7569, 0.7444, 0.0866], ["Ge", 0.3522, 0.0956, 0.0416], ["Ge", 0.3691, 0.6173, 0.0403], ["Ge", 0.8809, 0.1322, 0.0455], ["Ge", 0.8542, 0.6156, 0.0344], ["Si", 0.1337, 0.3803, 0.0398], ["Si", 0.1363, 0.8979, 0.0396], ["Si", 0.6478, 0.3862, 0.0412], ["Si", 0.6279, 0.869, 0.0482], ["Si", 0.3245, 0.9827, 0.9793], ["Si", 0.2882, 0.4608, 0.9966], ["Si", 0.7459, 0.003, 0.013], ["Si", 0.761, 0.4173, 0.9792], ["Ge", 0.9973, 0.2678, 0.9982], ["Ge", 0.9653, 0.8023, 0.0016], ["Ge", 0.4877, 0.2558, 0.0192], ["Ge", 0.4979, 0.7537, 0.003], ["O", 0.5445, 0.346, 0.8376], ["Ti", 0.6973, 0.0724, 0.6749], ["O", 0.0782, 0.1557, 0.7371], ["Ti", 0.4117, 0.5386, 0.7311], ["O", 0.7164, 0.376, 0.6776], ["O", 0.7344, 0.2241, 0.8514], ["O", 0.2359, 0.7162, 0.8244], ["O", 0.2976, 0.1152, 0.723], ["O", 0.722, 0.4659, 0.8793], ["O", 0.9768, 0.9458, 0.7828], ["Al", 0.4763, 0.8021, 0.7689], ["O", 0.8356, 0.1037, 0.9245], ["Al", 0.7011, 0.1647, 0.9414], ["O", 0.5341, 0.0263, 0.4778], ["O", 0.2678, 0.4932, 0.9477], ["O", 0.4727, 0.8807, 0.8963], ["O", 0.4566, 0.2474, 0.5221], ["O", 0.3727, 0.2064, 0.7868], ["Ti", 0.7491, 0.8016, 0.7217], ["O", 0.3095, 0.3803, 0.8604], ["O", 0.6818, 0.5206, 0.6211], ["O", 0.6337, 0.6128, 0.5341], ["Ti", 0.1243, 0.9751, 0.8262], ["Ti", 0.6268, 0.8581, 0.8737], ["O", 0.0244, 0.8357, 0.6181], ["Al", 0.5778, 0.148, 0.5045], ["Ti", 0.8944, 0.8261, 0.8086], ["Ti", 0.6157, 0.5838, 0.921], ["O", 0.5415, 0.686, 0.9548], ["O", 0.2643, 0.5214, 0.5217], ["O", 0.9642, 0.6074, 0.6334], ["O", 0.1342, 0.1398, 0.8271], ["O", 0.2123, 0.9818, 0.6506], ["O", 0.9326, 0.4089, 0.8056], ["O", 0.4208, 0.9882, 0.5957], ["O", 0.0423, 0.5332, 0.4753], ["Ti", 0.4606, 0.0942, 0.7442], ["O", 0.9171, 0.3592, 0.6159], ["O", 0.1574, 0.3305, 0.7782], ["Ti", 0.1219, 0.8826, 0.9131], ["O", 0.3736, 0.8704, 0.4497], ["O", 0.615, 0.6354, 0.4455], ["O", 0.3807, 0.1457, 0.8642], ["O", 0.6469, 0.9726, 0.6367], ["O", 0.0259, 0.9384, 0.4812], ["O", 0.1246, 0.1368, 0.4504], ["O", 0.7317, 0.3252, 0.7753], ["Al", 0.6352, 0.3328, 0.8849], ["O", 0.5763, 0.1938, 0.9097], ["O", 0.6868, 0.2299, 0.4803], ["O", 0.0264, 0.8271, 0.8456], ["O", 0.1043, 0.5055, 0.8518], ["Ti", 0.9729, 0.7033, 0.5865], ["O", 0.2136, 0.9319, 0.5477], ["O", 0.8605, 0.7396, 0.759], ["O", 0.3886, 0.857, 0.986], ["O", 0.0837, 0.4654, 0.678], ["O", 0.6587, 0.079, 0.9828], ["Ti", 0.2663, 0.003, 0.5923], ["O", 0.8602, 0.1355, 0.7908], ["O", 0.477, 0.4623, 0.4747], ["O", 0.4244, 0.2619, 0.6207], ["O", 0.563, 0.12, 0.7004], ["Ti", 0.3689, 0.3998, 0.5069], ["O", 0.5964, 0.1075, 0.7825], ["O", 0.8294, 0.1731, 0.7091], ["O", 0.0418, 0.5462, 0.5655], ["O", 0.194, 0.408, 0.6074], ["O", 0.7063, 0.5456, 0.7999], ["Ti", 0.2169, 0.1536, 0.777], ["Al", 0.132, 0.5878, 0.71], ["Al", 0.8751, 0.945, 0.9297], ["O", 0.1681, 0.2378, 0.6718], ["O", 0.1484, 0.7284, 0.689], ["Al", 0.8508, 0.2754, 0.8194], ["O", 0.2342, 0.92, 0.8672], ["O", 0.2007, 0.9504, 0.9542], ["O", 0.6633, 0.6863, 0.8752], ["Ti", 0.1072, 0.6736, 0.852], ["Ti", 0.0784, 0.365, 0.8294], ["O", 0.5151, 0.4464, 0.9137], ["Ti", 0.2579, 0.2746, 0.6233], ["Ti", 0.7026, 0.0798, 0.8194], ["O", 0.5973, 0.1178, 0.5596], ["O", 0.7305, 0.5441, 0.9575], ["O", 0.0436, 0.2226, 0.9487], ["O", 0.3908, 0.3583, 0.9944], ["Ti", 0.1166, 0.3442, 0.7179], ["O", 0.7964, 0.5192, 0.7263], ["O", 0.0341, 0.9809, 0.6981], ["O", 0.6679, 0.346, 0.5722], ["O", 0.9707, 0.263, 0.8616], ["O", 0.8454, 0.9243, 0.9859], ["Ti", 0.8872, 0.5658, 0.7718], ["Al", 0.1277, 0.8603, 0.5103], ["O", 0.0655, 0.746, 0.5402], ["O", 0.9618, 0.3501, 0.7285], ["Ti", 0.9234, 0.0655, 0.7403], ["Al", 0.7567, 0.5858, 0.848], ["Ti", 0.1265, 0.5977, 0.5154], ["O", 0.791, 0.9621, 0.7141], ["O", 0.7207, 0.3184, 0.9444], ["Al", 0.1661, 0.0862, 0.6933], ["O", 0.3914, 0.6344, 0.8824], ["O", 0.4609, 0.4346, 0.5649], ["Al", 0.5753, 0.9808, 0.5879], ["Al", 0.6143, 0.4195, 0.7948], ["O", 0.6206, 0.7864, 0.75], ["O", 0.1627, 0.7204, 0.9012], ["O", 0.8277, 0.7317, 0.5683], ["O", 0.2161, 0.9822, 0.7832], ["Ti", 0.0362, 0.4704, 0.6181], ["Ti", 0.5155, 0.2627, 0.5751], ["O", 0.8722, 0.3722, 0.4529], ["O", 0.5289, 0.556, 0.6896], ["O", 0.6196, 0.8677, 0.5549], ["O", 0.4902, 0.4406, 0.7641], ["O", 0.2542, 0.4882, 0.722], ["Ti", 0.803, 0.3347, 0.7245], ["O", 0.9841, 0.8255, 0.9432], ["O", 0.0115, 0.0083, 0.8963], ["O", 0.195, 0.7406, 0.4801], ["O", 0.4756, 0.803, 0.8234], ["O", 0.9, 0.3934, 0.9878], ["O", 0.7367, 0.7071, 0.6774], ["O", 0.7418, 0.8857, 0.9092], ["O", 0.6023, 0.0212, 0.8597], ["Ti", 0.709, 0.7594, 0.5314], ["Ti", 0.3584, 0.4846, 0.9002], ["O", 0.4417, 0.9434, 0.7501], ["Al", 0.9739, 0.1645, 0.9056], ["Ti", 0.0987, 0.8626, 0.6647], ["Ti", 0.6824, 0.5534, 0.6786], ["O", 0.2759, 0.3179, 0.4725], ["O", 0.7643, 0.7926, 0.4799], ["Ti", 0.7604, 0.3374, 0.6225], ["Ti", 0.4697, 0.067, 0.8974], ["Al", 0.4031, 0.2761, 0.8351], ["O", 0.76, 0.9037, 0.8235], ["O", 0.7342, 0.1868, 0.6336], ["O", 0.3965, 0.0682, 0.9479], ["O", 0.2215, 0.16, 0.5875], ["O", 0.394, 0.6822, 0.7509], ["O", 0.0356, 0.5814, 0.7535], ["Ti", 0.6042, 0.5032, 0.5711], ["O", 0.8959, 0.6486, 0.8297], ["Ti", 0.3564, 0.7818, 0.8602]]}, "definitions": "The barrier for holes is the channel's valence edge less the insulator's, and that for electrons is the insulator's conduction edge less the channel's. By our own rule, the glass's valence edge passes over one filled level for every 20 anions, which in oxides usually puts it 0.2 to 0.7 eV under the highest, and with nitrogen can put it further. Its conduction edge passes over up to as many empty levels that are spread over fewer than ten atoms.", "run_times": ["r²SCAN and HSE06 on the channel's crystal in our DFT code (8 atoms): 227 s on 16 vCPUs (AMD EPYC).", "melt, quench and vibrations of the glass with PET-MAD, 6 runs (114 atoms): 1,011 to 3,259 s each on 4 vCPUs (AMD EPYC, Intel Xeon).", "r²SCAN relaxation of the glass in our DFT code, 6 runs (114 atoms): 155 to 1,145 s each on 16 vCPUs (AMD EPYC, Intel Xeon).", "levels of the glass in our DFT code, once with HSE06 and twice with dielectric-dependent PBE0, 6 runs (114 atoms): 428 to 789 s each on 16 vCPUs (AMD EPYC, Intel Xeon).", "melt and quench of the insulator on the channel with PET-MAD, 10 runs (235 atoms): 754 to 1,261 s each on 16 vCPUs (Intel Xeon).", "r²SCAN relaxation of the stack in our DFT code, 10 runs (235 atoms): 223 to 607 s each on 16 vCPUs (Intel Xeon)."]}